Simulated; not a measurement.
{"film": "amorphous In–Ga oxide (In:Ga = 1:5)", "defect": "one added H", "method": "Plane-wave PAW DFT in VASP 6.6.1, with the potentials In_d, Ga_d_GW, Zn, O and H, at 450 eV, in a periodic amorphous cell of about 72 metal atoms, made self-consistent at the one k-point (¼, ¼, ¼). Each run begins with a rough one in PBEsol, which in a charged cell gives a BRMIX warning, as it starts from neutral atoms. Every run is a single point at a structure that r²SCAN relaxed in our DFT code, in a cell that a learned potential had quenched. A defect's structure is a minimum from a search about one site. It needn't be the lowest there, nor its charge the stable one. The cell has one defect for about 100 O, and a uniform background cancels any charge. Its O are matched to the perfect film's by the least movement, which also names any vacant site, and a distance from the defect is from the nearest of that site and its H. r²SCAN and LAK are meta-GGAs, and HSE06 is a screened hybrid. A quadrupole coupling, as NMR sees it, is C_Q = eQV_zz/h, where V_zz is the largest principal value in size of the electric field gradient at the nucleus, with the atoms at rest and no spin. η is that tensor's asymmetry, from 0 to 1, and near 1 the sign of C_Q means little. Q is 2.85783 for ²H, −25.58 for ¹⁷O, 772 for ¹¹⁵In, 107 for ⁷¹Ga and 122 for ⁶⁷Zn, in mb (Pyykkö, Mol. Phys. 116, 1328, 2018), the last good to 8%. The cores are frozen, so their polarisation is left out. The atoms described are any H, any hydroxyl's O, the nearest metal to any H on metal and, where electrons are trapped, the nearby metal or pair of metals whose spheres gain most s electrons in r²SCAN. Beside an H, those must also match the metals that hold the electrons in our DFT code. If that leaves no O or no metal, the most changed one is added, which is that within 4 Å whose 1s level the defect moves most, up or down. In, Ga and Zn count as bonded to O within 2.65, 2.35 and 2.5 Å, and to H within 2.45, 2.2 and 2.25, and H to O within 1.3.", "film's_making": "The film is modelled by 8 cubic, periodic and stoichiometric cells of 180 atoms, with no surface and no hydrogen of their own. A learned potential cooled each from a melt, at 10 K/ps from 1,900 to 700 K, at no pressure. r²SCAN relaxed the cells to zero pressure, though a cube keeps a shear stress of about 1 GPa, and aged them: it put a vacancy (neutral, and +2) or a proton at each O, or a hydride beside each metal atom, relaxed, undid that and relaxed again, and kept any form that was over 0.04 eV lower with no O–O or metal–metal bond. A wider search can still find lower ones. A sputtered or ALD film isn't made so, and its structure may differ.", "known_errors": "Against PySCF's r²SCAN with all electrons in 11 small molecules, the gradients at In, Ga and Zn were on average 10 to 12% too small with the usual potentials, and 2 to 4% with semicore ones, which free the next s and p shells. With either they were about 4% too small at O, and 3% too large at H. In four cells of amorphous InGaZnO₄, semicore potentials raised In's by 10%, Ga's by 9% and Zn's by 4%. No value here is corrected for that. In five defects' cells with the usual potentials, a cutoff of 600 eV or four k-points moved an element's in r²SCAN by under 1% on average. No larger cell was tried, and no second code has repeated a film.", "lab_check": "Against seven measured couplings of Zn, Ga and O in crystalline oxides and hydroxides, r²SCAN's median miss was 20%, which misses our bar of 15%, LAK's 20% and HSE06's 18%. r²SCAN's were 20 to 26% too small at three Ga, 43% at the one Zn, and up to 17% too large at three O. With semicore potentials, which we tried afterwards, its median miss was 18%. We found none at In or H, or in a film.", "series": "Quadrupole couplings: added H atoms in amorphous In–Ga oxide (In:Ga = 1:5)", "cell": {"name": "cell 5, site 150", "atoms_with_no_defect": "In12 Ga60 O108", "side_Å": 12.96, "film's_density_g/cm³": 5.5}, "charge": "+1", "hydrogen_is": "a hydroxyl", "atoms_within_4_Å_of_the_defect_or_described_below,_by_their_numbers_in_this_cell,_xyz_in_Å": "H 180: 0.00 0.00 0.00; O 102: -0.08 0.68 -0.71; O 155: 0.16 -1.00 1.46; Ga 52: -0.64 2.22 0.28; O 81: -1.47 1.28 1.58; Ga 23: 1.99 -1.14 1.11; Ga 37: 0.95 0.62 -2.36; Ga 29: -1.28 -1.36 -1.98; O 91: 0.43 -1.19 -2.50; Ga 35: -1.07 -2.40 1.17; O 86: -1.85 -2.26 -0.53; O 176: 2.57 -1.56 -0.59; O 150: 1.03 2.86 0.79; O 121: 2.69 0.44 1.67; In 8: -0.86 -0.01 3.18; O 104: -2.50 0.02 -2.19; O 144: 0.77 -3.41 0.24; Ga 58: 1.83 1.99 2.27; O 179: 1.66 2.41 -2.12; O 117: -2.44 -1.58 2.23; O 165: -0.90 2.93 -2.14; O 168: -0.29 1.20 -3.76", "nuclei": [{"nucleus": "²H of atom 180", "is": "a hydroxyl's H", "neighbours_(and_how_many_O_each_metal_has)": "nearest O at 0.992 and 1.77 Å; its O has Ga at 1.91 Å (4 O), Ga at 1.95 Å (5 O)", "C_Q_MHz": {"r²SCAN": 0.213, "LAK": 0.211, "HSE06": 0.213}, "η": {"r²SCAN": 0.08, "LAK": 0.08, "HSE06": 0.08}}, {"nucleus": "¹⁷O of atom 102", "is": "a hydroxyl's O", "neighbours_(and_how_many_O_each_metal_has)": "Ga at 1.91 Å (4 O), Ga at 1.95 Å (5 O); H at 0.992 Å", "from_the_defect_Å": 0.99, "in_the_perfect_film": "Ga at 1.87 Å (4 O), Ga at 1.89 Å (5 O), Ga at 1.99 Å (5 O)", "moved_from_there_Å": 0.29, "in_the_perfect_film_in_r²SCAN": {"C_Q_MHz": 4.97, "η": 0.62}, "C_Q_MHz": {"r²SCAN": 6.34, "LAK": 6.19, "HSE06": 6.48}, "η": {"r²SCAN": 0.7, "LAK": 0.8, "HSE06": 0.68}}, {"nucleus": "⁷¹Ga of atom 37", "is": "the most changed metal within 4 Å", "neighbours": "O at 1.88, 1.90, 1.94, 1.95 and 1.96 Å; nearest metal Ga at 2.91 Å", "from_the_defect_Å": 2.62, "in_the_perfect_film": "O at 1.88, 1.89, 1.92, 1.96 and 1.98 Å; nearest metal Ga at 2.77 Å", "moved_from_there_Å": 0.05, "in_the_perfect_film_in_r²SCAN": {"C_Q_MHz": 22.6, "η": 0.47}, "C_Q_MHz": {"r²SCAN": 20.3, "LAK": 20.4, "HSE06": 21.1}, "η": {"r²SCAN": 0.35, "LAK": 0.35, "HSE06": 0.34}}], "other_atoms_within_4_Å": {"columns": "the atom (and its neighbours), its distance from the defect in Å, C_Q in MHz in the perfect film in r²SCAN, the same here in r²SCAN, LAK and HSE06, and η here in r²SCAN", "rows": ["O 155 (InGa2) 1.77 6.31 4.05 3.82 4.19 0.80", "Ga 52 (4 O) 2.33 18.5 20.5 20.6 21.0 0.27", "O 81 (In2Ga) 2.51 5.22 5.09 4.65 5.35 0.57", "Ga 23 (4 O) 2.55 11.3 8.3 8.2 8.5 0.65", "Ga 29 (4 O, was 5 O) 2.72 -23.2 21.2 21.3 21.8 0.94", "O 91 (InGa2) 2.80 4.79 4.53 4.23 4.73 0.81", "Ga 35 (5 O, was 4 O) 2.87 -17.1 -17.3 -17.7 -18.0 0.56", "O 86 (Ga3) 2.97 5.84 6.00 5.59 6.22 0.12", "O 176 (InGa2) 3.06 5.92 5.87 5.49 6.07 0.36", "O 150 (Ga3) 3.14 5.36 4.92 4.68 5.06 0.55", "O 121 (Ga3) 3.19 5.10 5.07 4.69 5.27 0.46", "In 8 (6 O) 3.29 243 216 215 225 0.61", "O 104 (Ga3) 3.32 3.84 4.93 4.64 5.11 0.62", "O 144 (Ga3, was Ga2) 3.50 5.65 6.01 5.79 6.13 0.41", "Ga 58 (4 O) 3.53 12.5 11.9 12.0 12.5 0.91", "O 179 (Ga4) 3.62 -2.50 -2.62 -2.49 -2.70 0.38", "O 117 (InGa2) 3.67 5.60 -5.66 -5.36 5.88 0.99", "O 165 (Ga3) 3.74 3.60 3.13 3.02 3.22 0.65", "O 168 (Ga4) 3.96 -2.02 -2.32 -2.18 -2.43 0.83"]}, "run_times": ["r²SCAN ground state, with core levels and field gradients, in VASP, 2 runs (180 to 181 atoms): 736 to 812 s each on 16 vCPUs (AMD EPYC).", "LAK ground state, with core levels and field gradients, in VASP (181 atoms): 1,156 s on 16 vCPUs (AMD EPYC).", "HSE06 ground state, with core levels and field gradients, in VASP (181 atoms): 3,426 s on 16 vCPUs (AMD EPYC)."]}